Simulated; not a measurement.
{"step": "N2H4* → 2 NH2*", "covered_by": "dmbd*, 2 in the cell, or 1.3 a nm²", "abbreviations": {"dmbd": "2,3-dimethylbutadiene, C6H10"}, "face": "Ru(0001)", "about": "Part of a network of reactions for the thermal atomic layer deposition of Ru on itself. The slab was cut from the crystal at rev-vdW-DF2's lattice (a = 2.711, c = 4.276 Å), and is 6.4 Å thick, with its lowest 50% of atoms held. In rev-vdW-DF2's tests of this slab with Cl, CO and an adatom, a finer k-mesh than the energies' moved an energy of adsorption by up to 0.01 eV (0.5%), a wider cell (where the site was the same) by 0.01 eV (0.6%), and more held layers by 0.07 eV (3.3%), where the percentages are of those energies' mean size.", "method": "Plane-wave PAW DFT in our DFT code. rev-vdW-DF2 made the structures and vibrations, from starts that learned potentials proposed, and r²SCAN+rVV10, optB88-vdW and RPBE are single points on those structures. optB88-vdW is close kin to rev-vdW-DF2, so their agreement shows little. RPBE has no dispersion, so it binds large fragments too weakly, to the slab and to each other. A star marks what is adsorbed. Energies are electronic, with no zero-point energy unless they say so. PET-MAD ran with D3 dispersion. The slab is Ru100, with its lowest 50 atoms held, in a cell of 1.59 nm² by 25 Å, with a dipole correction. Its k-mesh is 2×2 shifted for structures and 3×3 shifted for energies, which are extrapolated from a Gaussian smearing of 0.2 eV. Each energy had a search for lower electronic states. rev-vdW-DF2's also tested for a magnet, and the other methods have spin only where it found one. In a bond or a structure the slab's atoms are marked (s) and the layer's (l), and z is from the slab's highest atom under the layer alone. Atoms count as bonded within 1.22 times the sum of their covalent radii plus 0.1 Å, and hollows of different stacking aren't told apart. Wavenumbers are with the slab held still, so by the reduced mass the stretch of a bond to one of its atoms is too low, by up to about half where that atom is much the lighter. The layer is held still too, so the stretch of a heavy atom's bond to one of its light atoms can be several times too low. The layer's copies are spectators, and whatever the equation names is added to them. Every structure has that same count, which stay whole on the slab but are arranged anew, and its energy is taken against the layer alone, as its own search arranged it, which needn't be the lowest way. What is added can squeeze the spectators into the rest of a small cell, which can cost more than on a wide face at this coverage. Only a metal atom that is added, bare or in a complex, may bond to spectators, and not if one of its ligands is their like. Any other bond to one counts as another species, and so as another step. Whether such a layer would form, or last at a process's temperature, isn't tested here. Each reactant and product is at its lowest found, in a cell of its own with the whole layer.", "the_layer_alone_in_rev-vdW-DF2": {"copies_by_their_bonds": {"C to 1 Ru (×2); C to 2 Ru; C to 3 Ru; H to 1 Ru (×2)": 1, "C to 1 Ru (×3); C to 3 Ru": 1}}, "search": "The learned potential PET-MAD began 18 scans and 40 guesses with the bonds half made, tried tops in 64 further arrangements of the spectators, and refined the lowest. DFT tried 3 of its lowest paths, and a lower one may exist. Moves between sites, of the spectators too, are taken to be faster than the step.", "known_errors": ["Against 15 barriers of small molecules on Ru, Rh, Ir and NiAl, derived from measurements (three are those of functionals that match molecular beams, one of them RPBE), the mean absolute error was 0.41 eV (46% of the mean size) in rev-vdW-DF2, 0.50 (55%) in r²SCAN+rVV10, 0.35 (39%) in optB88-vdW and 0.16 (18%) in RPBE. On average rev-vdW-DF2 put the 7 from the gas 0.56 eV (77%) too low, the 5 splittings on the surface 0.29 eV (31%) too low and the 3 recombinations 0.28 eV (22%) too high. In rev-vdW-DF2, 29 differences between them of over 0.2 eV (0.87 on average) were 58% off, and 86% had the right sign. So rev-vdW-DF2 missed our pass mark (0.2 eV and 25%, with differences under 50% off and 85% right in sign). RPBE met it. Trends between faces are barely tested. No measured case had a halogen, a precursor or a large ligand, or was on Mo or a silicide.", "That check is of clean faces. Among spectators only two values were checked, water's binding among O on Ru and CO's barrier to burning among O on Rh (with 0.44 of a layer, against the measured 0.5), and the mean absolute error was 0.18 eV (20% of the mean size) in rev-vdW-DF2, 0.33 (37%) in r²SCAN+rVV10, 0.18 (21%) in optB88-vdW and 0.27 (30%) in RPBE. These are too few for a pass.", "A lower arrangement may exist. A fragment that is no step's reactant has seldom had such a start.", "Of 161 random states and tops on covered faces, a search twice as long from another seed found one lower by over 0.1 eV for 29 (18%), by 1.12 eV at most, and only a higher one for 25. It found one for 1 of the 2 that had none.", "In 14 random cases with no spin in the narrower cells, VASP's r²SCAN+rVV10 gave the saddles' heights over their two ends within 0.008 eV of this program's on average (1.0% of their mean size), and 0.04 eV at worst."], "outcome": "The top is a saddle that was converged on DFT's forces, with a negative curvature along its mode. DFT relaxations from its two sides gave the structures before and after it. Those could stop at 0.05 eV/Å, so either may be a shelf and no true minimum.", "top_above_the_reactants_eV": {"covered": {"rev-vdW-DF2": 0.37, "r²SCAN+rVV10": 0.47, "optB88-vdW": 0.4, "RPBE": 0.41, "range": "0.10 eV, 24% of their mean size (0.10 eV without RPBE)"}, "clean": {"rev-vdW-DF2": 0.31, "r²SCAN+rVV10": 0.4, "optB88-vdW": 0.26, "RPBE": 0.29}}, "top_above_the_free_molecule_eV": {"covered": {"rev-vdW-DF2": -1.1, "r²SCAN+rVV10": -1.15, "optB88-vdW": -1.02, "RPBE": -0.11, "range": "1.04 eV, 123% of their mean size (0.13 eV without RPBE)", "signs": "agree"}, "clean": {"rev-vdW-DF2": -1.43, "r²SCAN+rVV10": -1.51, "optB88-vdW": -1.41, "RPBE": -0.49}}, "top_above_the_products_eV": {"covered": {"rev-vdW-DF2": 2.01, "r²SCAN+rVV10": 2.24, "optB88-vdW": 2.23, "RPBE": 2.01, "range": "0.23 eV, 11% of their mean size (0.23 eV without RPBE)"}, "clean": {"rev-vdW-DF2": 1.96, "r²SCAN+rVV10": 2.16, "optB88-vdW": 1.94, "RPBE": 1.89}}, "reaction_energy_eV": {"covered": {"rev-vdW-DF2": -1.64, "r²SCAN+rVV10": -1.77, "optB88-vdW": -1.83, "RPBE": -1.6, "range": "0.23 eV, 13% of their mean size (0.19 eV without RPBE)", "signs": "agree"}, "clean": {"rev-vdW-DF2": -1.65, "r²SCAN+rVV10": -1.76, "optB88-vdW": -1.67, "RPBE": -1.59}}, "rise_of_the_top_from_the_clean_face_eV": {"rev-vdW-DF2": 0.33, "r²SCAN+rVV10": 0.36, "optB88-vdW": 0.39, "RPBE": 0.39, "range": "0.06 eV, 16% of their mean size (0.06 eV without RPBE)", "signs": "agree"}, "rates": {"about": "By transition-state theory, at kT/h over the highest in free energy of the top and the two sides, with no tunnelling, diffusion or count of equivalent paths. Where two fragments meet, a constant is per site, and is to be multiplied by both coverages. The adsorbate's atoms vibrate harmonically on a rigid slab, with imaginary modes and those under 50 cm⁻¹ raised to that, which understates the entropy of what is loosely bound. They leave out the layer's own vibrations and the entropy of its arrangements.", "°C": [200, 300, 400], "forward": {"rev-vdW-DF2_zero_point_change_to_the_top_eV": -0.1, "rev-vdW-DF2_prefactor_over_the_top_at_300_°C_per_s": "7.2e+12", "log10_rate_constant_per_s": {"rev-vdW-DF2": [9.9, 10.4, 10.9], "r²SCAN+rVV10": [8.8, 9.6, 10.1], "optB88-vdW": [9.5, 10.2, 10.6], "RPBE": [9.5, 10.1, 10.6], "range": [1.1, 0.8, 0.8], "range_without_RPBE": [1.1, 0.8, 0.8]}}, "backward": {"rev-vdW-DF2_zero_point_change_to_the_top_eV": 0.0, "rev-vdW-DF2_prefactor_over_the_top_at_300_°C_per_s": "8.7e+12", "log10_rate_constant_per_s": {"rev-vdW-DF2": [-8.5, -4.7, -2.1], "r²SCAN+rVV10": [-10.9, -6.7, -3.8], "optB88-vdW": [-10.8, -6.6, -3.7], "RPBE": [-8.4, -4.7, -2.0], "range": [2.5, 2.0, 1.8], "range_without_RPBE": [2.4, 2.0, 1.7]}}, "from_the_gas": {"about": "Of an ideal gas that is trapped at every collision, and then either leaves or takes this step, on 15 sites a nm². It assumes a free way to where the path begins, which may be a ready hole in the layer, so the real chance may be orders of magnitude lower.", "collisions_per_site_and_s_at_10_Pa": [14000.0, 13000.0, 12000.0], "log10_chance_per_collision_if_the_way_in_is_free": {"rev-vdW-DF2": [0.0, 0.0, 0.0], "r²SCAN+rVV10": [0.0, 0.0, 0.0], "optB88-vdW": [0.0, 0.0, 0.0], "RPBE": [-3.0, -3.1, -3.2], "range": [3.0, 3.1, 3.2], "range_without_RPBE": [0.0, 0.0, 0.0]}}}, "in_rev-vdW-DF2": {"apart": {"N2H4*": "N to 1 Ru (×2)", "NH2*": "N to 2 Ru"}, "along_the_path": {"before": {"eV_against_the_top_on_the_structures_mesh": -0.26, "parting_N1–N4_Å": 1.48, "bonded": "N to 1 Ru (×2)"}, "top": {"eV_against_the_top_on_the_structures_mesh": 0.0, "parting_N1–N4_Å": 1.84, "bonded": "N to 1 Ru (×2)"}, "after": {"eV_against_the_top_on_the_structures_mesh": -2.06, "parting_N1–N4_Å": 3.71, "bonded": "N to 2 Ru (×2)"}}, "at_the_top": {"bonds_to_the_slab_Å": {"N1–Ru(s)": [2.07], "N4–Ru(s)": [2.06]}, "own_bonds_Å": {"N1–H2": 1.03, "N1–H3": 1.03, "N4–H5": 1.03, "N4–H6": 1.03}, "bader_charge_e": -0.11, "bader_charges_e": {"N1": -0.78, "H2": 0.35, "H3": 0.37, "N4": -0.78, "H5": 0.36, "H6": 0.36}, "work_function_eV": {"the_layer_alone": 4.05, "with_it": 3.64}, "wavenumbers_cm-1": "438i 126 165 207 411 425 539 559 804 867 881 910 1431 1457 3277 3285 3391 3400", "to_the_nearest_spectators_Å": ["H2–H(l) 2.28", "H3–H(l) 2.97"], "structure_Å": "N1 0.00 0.00 1.98; H2 0.26 -0.77 2.61; H3 0.18 0.90 2.45; N4 -1.84 -0.07 1.97; H5 -2.06 -0.91 2.52; H6 -2.11 0.77 2.49; Ru(s) 0.44 -0.08 -0.03; Ru(s) -2.23 -0.11 -0.06; H(l) -0.20 -2.96 2.17; H(l) 3.03 1.49 3.01"}}, "notes": ["Some of the clean face's values are from a cell of another width."], "doubts": ["The barrier to getting through the layer from the gas has no estimate here, and may be what limits this step."], "run_times": ["a search for a fragment's layers with the learned potential PET-MAD (212 atoms): 4,407 s on 16 vCPUs (AMD EPYC).", "anneals by molecular dynamics, and relaxations with a learned potential, and not DFT (132 atoms): 113 s on one shared H100.", "relaxations with a learned potential, and not DFT (132 atoms): 1 s on one shared H100.", "rev-vdW-DF2 relaxation of a slab in our DFT code, 4 runs (132 atoms): 158 to 423 s each on 16 vCPUs (AMD EPYC).", "a run of our DFT code that needed more memory (132 atoms): 815 s on 16 vCPUs (AMD EPYC).", "rev-vdW-DF2 single point on a slab in our DFT code, with a search for lower electronic states (132 atoms): 463 s on 32 vCPUs (AMD EPYC).", "a search for a fragment's poses with the learned potential PET-MAD (106 atoms): 143 s on 16 vCPUs (AMD EPYC).", "a search for a step's saddles with the learned potential PET-MAD, 2 runs (106 to 138 atoms): 1,592 to 2,220 s each on 16 vCPUs (AMD EPYC, Intel Xeon).", "a search for a fragment's poses among spectators with the learned potential PET-MAD (138 atoms): 516 s on 16 vCPUs (AMD EPYC).", "rev-vdW-DF2 search for a saddle and its ends in our DFT code, with the learned potential PET-MAD choosing the steps (138 atoms): 5,060 s on 16 vCPUs (Intel Xeon).", "r²SCAN+rVV10 single point on a slab in our DFT code, with a search for lower electronic states, 2 runs (132 to 138 atoms): 349 to 740 s each on 16 vCPUs (AMD EPYC, Intel Xeon).", "optB88-vdW single point on a slab in our DFT code, with a search for lower electronic states, 2 runs (132 to 138 atoms): 102 to 244 s each on 16 vCPUs (AMD EPYC, Intel Xeon).", "RPBE single point on a slab in our DFT code, with a search for lower electronic states, 2 runs (132 to 138 atoms): 101 to 103 s each on 16 vCPUs (AMD EPYC).", "rev-vdW-DF2 single point on a slab in our DFT code, with a search for lower electronic states, 2 runs (132 to 138 atoms): 83 to 1,086 s each on 16 vCPUs (AMD EPYC).", "rev-vdW-DF2 force constants of an adsorbate by finite differences in our DFT code (138 atoms): 1,482 s on 16 vCPUs (AMD EPYC)."]}